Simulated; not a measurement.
{"formula": "Ti2Ni9Pd", "space_group": "P4/mmm", "property": "optical response and colour of a metal", "method": {"name": "r²SCAN", "program": "dft", "known_error": "In our tests on 21 metals, its reflectance near 633 nm missed the measured one by 4 percentage points in the median, but by 19 to 28 in copper, TiN and AuAl₂, and in an earlier test by 38 in VN."}, "notes": ["The spectrum is that of independent particles, without local fields or spin–orbit coupling. The free electrons' damping isn't calculated, but taken as 0.1 eV. The transitions between bands are smeared by 0.1 eV, and their lifetimes, which would smooth peaks and dips, are left out.", "A reflectance is a flat surface's at normal incidence, and the colour is that of its mirror reflection in daylight. They and ε are means over polarisations. The film is free-standing and has that mean ε, and the sunlight is AM1.5G. The sphere is far smaller than the wavelength, and a value for a range is a mean over photon energy. The dip is the lowest clear local minimum from 390 to 750 nm, and its place is only rough.", "These are the figures of the magnetic order that is given, and can change much with that order. The plasma energy and colour can be far off if the moments are false.", "The lowest plasmon is taken as the first energy at which ε₁ rises through zero with an ε₂ under 2, or under 5 if that zero is sharp. The strongest peak of energy loss can lie far higher. Over 8 eV ε₁ often grazes zero, so the plasmon can be many eV wide, and another zero could have counted. Its energy hasn't been tested against measurement.", "The remaining notes are on the crystal's structure and ground state.", "r²SCAN can give a metal moments that are too large, or that the real one lacks, and can choose the wrong order."], "caution": "The crystal's structure or ground state is in some doubt; see the notes after the results.", "structure": {"cell": {"a": 3.583, "c": 10.754}, "sites": [["Ti", "2g", 0, 0, 0.3323], ["Ni", "1c", 0.5, 0.5, 0], ["Ni", "2e", 0, 0.5, 0.5], ["Ni", "2h", 0.5, 0.5, 0.3364], ["Ni", "4i", 0, 0.5, 0.1713], ["Pd", "1a", 0, 0, 0]], "relaxed_in": "r²SCAN", "starting_structure": "a calculated one from the Alexandria database"}, "values": {"unscreened_plasma_energy_of_free_electrons_eV": 3.41, "least_unscreened_plasma_energy_over_polarisations_eV": 1.99, "polarisation_of_plasmon_and_onset": "across c", "lowest_plasmon_eV": 10.76, "interband_onset_eV": null, "reflectance_percent": {"450 nm": 67, "550 nm": 63, "633 nm": 63, "650 nm": 63}, "permittivity_at_633_nm": {"ε1": -3.7, "ε2": 32}, "dip_in_reflectance": {"wavelength_nm": 610, "reflectance_percent": 63}, "interband_ε2": {"0.5 eV": 51, "0.75 eV": 45, "1 eV": 53, "1.25 eV": 64, "1.5 eV": 50, "2 eV": 32, "3 eV": 18, "5 eV": 7.0}, "plasmonic_quality_−ε1/ε2_at_633_nm": 0.11, "colour_CIELAB": {"L*": 84, "a*": 1, "b*": -3, "C*": 3}, "sunlight_absorbed_by_an_opaque_piece_percent": 34, "daylight_through_a_10_nm_film_percent": 13, "width_of_hyperbolic_range_eV": 0.0, "absorption_of_a_small_sphere_in_water_um2_per_um3": {"400 to 700 nm": 9.5, "700 to 1350 nm": 2.8}, "mean_interband_ε2_from_800_to_2500_nm": 52}, "ground_state": {"method": "r²SCAN", "program": "dft", "energy_above_hull_meV_per_atom": 69, "magnetic_order": "ferromagnetic", "kind_of_order_is_decided_in_this_method": false}, "notes_on_the_results": {"notes": ["The free electrons' plasma energy is 3.41 eV (3.9 across c and 2.0 along c). The plasmon is given for light polarised across c, where the crystal conducts best. That polarisation's ε₁ first rises through zero at 0.72 eV, but with an ε₂ of 43 that is too damped to count as a plasmon. The lowest zero that is sharp, or has little loss, is the plasmon at 10.76 eV.", "Up to 8 eV, the mean ε₂ of the transitions between bands has a local peak of 65 at 1.2 eV. For light polarised across c, the ε₂ of the transitions between bands is already over 1 at 0.3 eV, the lowest energy that is looked at, so no onset is given. A clear window, in which it stays under 1 just above the plasmon, is looked for only where the plasmon lies under 5 eV.", "At 633 nm, depending on the polarisation, it reflects 62% across c and 66% along c, a contrast of 4 points.", "The absorption of a small sphere of it in water has no strong, clear peak between 0.5 and 5 eV, but rises to 73 μm² per μm³ by 5 eV. The sphere's plasmon needs ε₁ near −3.5 and a small ε₂.", "From 0.3 eV, the lowest energy that is looked at, to 0.71 eV, ε₁ is negative for one polarisation and positive for another, and that is the widest of several such stretches. But to count as hyperbolic it has to be larger in size than ε₂ in both, and no such range is 0.05 eV wide. Within that stretch it comes nearest at 0.48 eV, where ε is −54 + 71i across c and 38 + 49i along c.", "The remaining notes are on the crystal's structure and ground state.", "The magnetic order is undecided, since the lowest states are too close to rank with confidence."]}, "run_times": {"this_property": ["r²SCAN single point with independent-particle optics (12 atoms, 800 k-points, 400-point k-mesh for the optics, 210 bands, k·p interpolation between the k-points, spin-polarised): 2.0 min on 16 vCPUs (Intel Xeon)."]}}